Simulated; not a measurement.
{"formula": "RhAs3", "space_group": "Im-3", "property": "relaxed structure and ground state", "method": {"name": "vdW-DF3-opt2", "program": "VASP 6.6.1", "in_general": "The crystal is relaxed with density functional theory in VASP, a plane-wave PAW code, using vdW-DF3-opt2, a nonlocal van der Waals functional, with spin. DFT starts from a learned potential's guess (PET-MAD or PET-OMat) where that lies near the starting structure, and from the starting structure too where the guess goes far. A few collinear magnetic orders are tried wherever a moment survives, and the relaxation keeps the starting symmetry unless such an order lowers it. All this is at 0 K, for perfectly ordered crystals, without zero-point energy, spin–orbit coupling or a Hubbard U. VASP gives the energies, forces and stresses, and our own optimiser moves the atoms and the cell, with the stress corrected for the finite cutoff."}, "values": {"volume_Å3_per_atom": 19.37, "density_g_per_cm3": 7.02, "formation_energy_eV_per_atom": -0.409, "band_gap_eV": 0.0, "magnetic_order": "none"}, "structure": {"cell": {"a": 8.526}, "sites": [["Rh", "8c", 0.25, 0.25, 0.25], ["As", "24g", 0, 0.1465, 0.3479]], "relaxed_in": "vdW-DF3-opt2", "starting_structure": "a measured one from the Crystallography Open Database", "before_relaxation": {"space_group": "Im-3", "cell": {"a": 8.451}, "sites": [["Rh", "8c", 0.25, 0.25, 0.25], ["As", "24g", 0, 0.1459, 0.3483]]}}, "measured": ["Measured at an unlisted temperature: a = 8.451 Å (Acta Chemica Scandinavica A 28, 99, 1974; COD 9015095). The relaxed volume is 2.7% larger. In the measured cell, the relaxed fractional coordinates put every atom within 0.01 Å of its measured place."], "notes_on_the_results": {"notes": ["Relaxed RhAs₃: space group Im-3, 16 atoms in the primitive cell, 19.37 Å³ per atom, 7.02 g/cm³", "Neighbours: Rh has 6 As at 2.45 Å [RhAs₆ octahedron, angles 84 to 96°]. As has 2 Rh at 2.45 Å and 2 As at 2.50 and 2.59 Å.", "Formation energy: −0.409 eV per atom, from fcc Rh (space group Fm-3m) and grey As (space group R-3m).", "Magnetism: no moments survive from a start with parallel spins.", "Band gap (vdW-DF3-opt2): none, or under 0.05 eV, as the valence and conduction bands touch or nearly do. The density of states at the Fermi level, averaged over about 0.1 eV, is under 0.02 per eV per atom."]}, "run_times": {"this_calculation": ["VASP, vdW-DF3-opt2 single point, 2 runs (16 atoms): 89 s (3×3×3 k-mesh, spin-polarised, light settings) and 1.8 min (6×6×6 k-mesh) on 32 vCPUs (AMD EPYC).", "The learned potential PET-OMat, finite-difference Hessian to precondition DFT's relaxation (16 atoms): 13 s on 4 vCPUs (AMD EPYC).", "VASP, vdW-DF3-opt2 relaxation (16 atoms, 4×4×4 k-mesh, 4 steps): 2.9 min on 32 vCPUs (AMD EPYC).", "VASP, vdW-DF3-opt2 single point with band energies (16 atoms, 6×6×6 k-mesh, bands at 135 k-points): 7.0 min on 32 vCPUs (AMD EPYC).", "Together these used 7.0 vCPU-hours."]}}